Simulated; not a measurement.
{"formula": "Ni2IrPt3", "space_group": "Cmmm", "property": "magnetic ground state among collinear orders", "method": {"name": "r²SCAN", "program": "dft", "known_error": "On metals of V to Ni other than oxides and halides in our tests, it told rightly whether a magnet has a net moment or is an antiferromagnet in 82 of 96, made strong magnets' net moments 14% too large on average, and gave moments to 13 of 22 that have no magnetic order. Its competing phases and elements may have used any of our builds. Put on one zero, their energies agreed within 0.13 meV per atom in nine of ten, but about one magnetic run in fifty ended in another state."}, "notes": ["The moments are spins alone, and a site's is that within a sphere whose radius is about 0.4 of its atom's shortest bond.", "A label such as Ni1 counts that element's sites, in the structure's order.", "The values with spin–orbit coupling rest on a further run, with no atom moved and the spins started along c. All the others leave it out.", "Moments that are too large can reverse the polarisation's sign, as they do in iron.", "In our tests r²SCAN made most magnetic metals' net moments too large, a few by over half. A weak moment can be several times too large, and even a large one may not be real."], "caution": "Some of these results are doubtful; see the notes after them.", "values": {"magnetic_order": "ferromagnetic", "kind_of_order_is_decided_in_this_method": true, "net_moment_μB_per_formula_unit": 2.69, "magnetisation_T": 0.38, "site_moments_μB": {"Ni1": 1.01, "Ni2": 0.83, "Ni3": 0.85, "Ir": 0.26, "Pt1": 0.28, "Pt2": 0.27}, "spin_polarisation_at_fermi_level_percent": -20, "with_spin_orbit": {"sizes_of_spin_moments_μB": {"Ni": {"from": 0.78, "to": 0.98}, "Ir": 0.23, "Pt": 0.26}, "net_spin_moment_μB_per_formula_unit": 2.57}, "without_it_on_the_same_k_points": {"sizes_of_spin_moments_μB": {"Ni": {"from": 0.83, "to": 1.01}, "Ir": 0.27, "Pt": 0.28}, "net_spin_moment_μB_per_formula_unit": 2.72}, "list_of_orders": [{"order": "parallel spins", "energy_meV_per_magnetic_atom": 0}, {"order": "spins opposed in none of the Ir–Ni2 pairs at 2.71 Å, all of the Ni3–Ni3 pairs at 2.71 Å, all of the Ni1–Ni3 pairs at 2.71 Å and none of the Ni1–Ni2 pairs at 3.71 Å (0.4 μB on Ir)", "energy_meV_per_magnetic_atom": 9.0}, {"order": "spins opposed in none of the Ir–Ni2 pairs at 2.71 Å, none of the Ni3–Ni3 pairs at 2.71 Å, none of the Ni1–Ni3 pairs at 2.71 Å and half of the Ni1–Ni2 pairs at 3.71 Å", "energy_meV_per_magnetic_atom": 9.7}]}, "structure": {"cell": {"a": 3.839, "b": 11.511, "c": 7.423}, "sites": [["Ni", "2a", 0, 0, 0], ["Ni", "2d", 0, 0, 0.5], ["Ni", "4i", 0, 0.3332, 0], ["Ir", "4j", 0, 0.334, 0.5], ["Pt", "4l", 0, 0.5, 0.241], ["Pt", "8n", 0, 0.1655, 0.2401]], "relaxed_in": "r²SCAN", "starting_structure": "a calculated one from the Alexandria database"}, "ground_state": {"method": "r²SCAN", "program": "dft", "energy_above_hull_meV_per_atom": 77}, "notes_on_the_results": {"notes": ["By their coarse meshes of k-points, the list's energies can be several meV off.", "The polarisation is averaged over about 0.1 eV, and is negative since it favours the minority spin.", "This is the lowest state found from 19 collinear starts. The list's distances and energies, per Ni, are from rougher runs with fewer k-points, on the structure relaxed from parallel spins. With the two compared states relaxed and with the full k-points, the best other state lies 11.4 meV per Ni higher. The list leaves out further states, from +19.8 up."]}}